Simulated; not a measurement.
{"formula": "GaHf4S8", "space_group": "F-43m", "property": "electric field gradients and quadrupole couplings", "method": {"name": "r²SCAN", "program": "dft", "known_error": "In our tests on 74 crystals, 83 quadrupole couplings of various elements lay typically 10% from the measured ones, and within 25% four times in five, though small ones can be far off."}, "notes": ["The gradients are for atoms at rest. Vzz is the tensor's principal value of largest size. A coupling is the size of eQVzz/h, for the isotope's tabulated quadrupole moment Q (Stone, IAEA, INDC(NDS)-0833, 2021). A site's number counts its element's sites in the structure's order.", "Spin–orbit coupling is left out, which can move the gradients at and beside Hf. In our tests it moved some heavy elements' by next to nothing, and Bi's in Bi₂Se₃ by over half."], "caution": "Some of these results are doubtful; see the notes after them.", "values": {"sites": {"Ga": {"Vzz_1e21_V_per_m2": 0.0}, "Hf": {"Vzz_1e21_V_per_m2": 2.4, "asymmetry": 0.0, "isotope": "177Hf", "quadrupole_coupling_size_MHz": 196, "highest_NQR_line_MHz": 41.9}, "S1": {"Vzz_1e21_V_per_m2": 7.48, "asymmetry": 0.0, "Vzz_axis": "along ⟨111⟩ (towards a neighbouring Ga)", "isotope": "33S", "quadrupole_coupling_size_MHz": 12.5, "highest_NQR_line_MHz": 6.27}, "S2": {"Vzz_1e21_V_per_m2": -0.33, "asymmetry": 0.0, "Vzz_axis": "along ⟨111⟩", "isotope": "33S", "quadrupole_coupling_size_MHz": 0.546, "highest_NQR_line_MHz": 0.273}}}, "structure": {"cell": {"a": 10.405}, "sites": [["Ga", "4a", 0, 0, 0], ["Hf", "16e", 0.3803, 0.3803, 0.3803], ["S", "16e", 0.1309, 0.1309, 0.1309], ["S", "16e", 0.6228, 0.6228, 0.6228]], "relaxed_in": "r²SCAN", "starting_structure": "a calculated one from the Alexandria database"}, "ground_state": {"method": "r²SCAN", "program": "dft", "energy_above_hull_meV_per_atom": 85, "magnetic_order": "none"}, "notes_on_the_results": {"notes": ["At S2, a coarser mesh of k-points changes the gradient by 10%.", "By Löwdin's projections, S1's p orbital along the axis of Vzz holds 1.43 electrons, and the two across it 1.61 each on average; S2's p orbital along the axis of Vzz holds 1.55 electrons, and the two across it 1.53 each on average. These counts move charge from anions to cations, so they compare only between sites with like neighbours, and to about 0.03 electron. In our tests an imbalance of under 0.2 electron followed the gradient poorly.", "At Hf, a coarser mesh of k-points may change the gradient by up to a quarter, or by 0.04 × 10²¹ V/m² where it is small.", "The remaining notes are on the crystal's structure and ground state.", "Another structure of this formula, one from Alexandria in space group R-3m, lies 28 meV per atom below the crystal."]}, "run_times": {"this_property": ["r²SCAN single point with electric field gradients, 2 runs (13 atoms): 29 s (7×7×7 k-mesh) and 52 s (9×9×9 k-mesh) on 4 vCPUs (Intel Xeon).", "r²SCAN single point (13 atoms, 7×7×7 k-mesh): 36 s on 4 vCPUs (Intel Xeon).", "Together these used 7.8 vCPU-minutes."]}}